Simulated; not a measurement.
{"material": "CdI₂-type CaCl₂ on InSe, parallel", "series": ["One layer on InSe, parallel, on a common lattice: the upper layer changes", "CdI₂-type CaCl₂ on one layer, parallel, on a common lattice: the lower layer changes"], "method": "Plane-wave PAW DFT in VASP, with static nuclei and a dipole correction, for a free-standing stack. It's relaxed in r²SCAN+rVV10 at 380 eV and 9×9 k-points, and again in each of rev-vdW-DF2, optB86b-vdW and LDA, on that method's own lattice. The layers are strained to one lattice, at which their tensions cancel, so there is no moiré. HSE06-D3(BJ) gives single points on the r²SCAN+rVV10 structures, at 350 eV and 6×6 k-points. Levels are generalised Kohn–Sham ones, on the mesh and the lines of symmetry, or for HSE06 on its mesh and at the main method's edges and valleys. Spin–orbit coupling is left out unless it's named, and starts with spin were tried in r²SCAN+rVV10. Each layer's type of structure is assumed, and it may never have been made in that form. The whole upper layer is shifted along the cell's long diagonal, and at each shift only its mean place in the plane is held. Each stacking keeps its symmetry, which in the hollows is threefold. Barriers and stresses are read from a Fourier series through those energies and slopes. Real bilayers switch by moving their walls, so the barrier gives no coercive field. The FFT grids are set by hand, so that compared runs share them, and VASP warns wherever one is under its accurate size.", "definitions": "In the eclipsed stacking the facing anions lie over each other, and the hollow ones are a third and two thirds of the cell's long diagonal from it. A stacking's letters are its planes' sites from the bottom, with capitals for the anions and a space between layers. Two layers are parallel if the sites run the same way from the first plane of each to its second. The binding energy is against the layers alone on the same lattice, per area of one interface, and a spacing is between the facing planes of atoms. The potential's step is the electrostatic potential in the vacuum above less that below, and so is positive where the dipole points up. An electron's vacuum level is that much higher below than above. The polarisation is the dipole per area, which is ε₀ times the step. The moved electrons are those that cross the middle of a gap as the layers are put together.", "known_errors": ["Against measurements, r²SCAN+rVV10's mean absolute error, as a share of their mean, is 16% for the steps of BN's and four dichalcogenides' parallel stacks of 2 to 6 layers (chiefly Wang et al., arXiv:2108.07659, and Cao et al., arXiv:2407.20303; 14 values, mostly too low; 18% in changes between like cases, with 13 of 16 the right way; mark met); 2.8% for a BN bilayer's steps up to 1.7 GPa (arXiv:2609.30491; 5 values, mostly too high; 13% in changes between like cases, with 10 of 10 the right way; mark met); 6% for the splittings at K between the layers of WSe₂ (2 values; 36% in changes between like cases, with 1 of 1 the right way; mark met); 7% for bilayers' shear modes (10 values, mostly too low; 29% in changes between like cases, with 4 of 4 the right way; mark met); 6% for their breathing modes (7 values, mostly too low; 48% in changes between like cases, with 5 of 5 the right way; mark met); 51% for a shear wall's width in WS₂ (Weston et al., arXiv:1911.12664, who don't define it; 1 value, too high; mark missed); 0.3% for hexagonal layers' lattice constants, against their bulk crystals' (11 values, mostly too high; 2.2% in changes between like cases, with 53 of 53 the right way; mark met); 1.6% for the distances between layers' middles, against their bulk crystals' (13 values, mostly too high; 3.4% in changes between like cases, with 67 of 67 the right way; mark met). The marks are our own, and were set beforehand.", "Barriers and binding energies weren't checked against measurements. In an early sample of these bilayers, the bridge's energy differs from the RPA's by 6% (40 cases, and 30% at worst) in r²SCAN+rVV10, and by 77% (40 cases, mostly above, and 124% at worst) in HSE06-D3(BJ). Neither the RPA nor HSE06-D3(BJ) has its own spacings, on which that energy depends steeply.", "The LDA has no long-range dispersion. Its binding energies in an early sample of bilayers differ from r²SCAN+rVV10's by 34% (144 cases, mostly below, and 50% at worst).", "In an early sample, Quantum ESPRESSO differs from VASP by 7% (47 cases, mostly below, and at worst −9.9 against +1.9 mV) in the step, and 11% (56 cases, mostly below, and 18% at worst) in the bridge's energy. Each such percentage is the sum of the differences' sizes over the sum of the values'. A later case can differ by more than the sample's worst.", "A Janus layer's own step differs between the codes through Quantum ESPRESSO's potentials, which were made for PBE. In one MoSSe layer its step is 11% under VASP's with PseudoDojo's and 5% over with SG15's, while harder potentials move VASP's by under 2%.", "Band edges and gaps weren't checked against measurements. These methods' gaps, HSE06's included, are usually under a free layer's quasiparticle gap."], "layers_from_the_bottom": [{"layer": "InSe", "structure": "of GaSe's type", "r²SCAN+rVV10": {"own_lattice_constant_A": 4.005, "strain_percent": 0.52, "size_of_its_own_step_V": 0.0}}, {"layer": "CdI₂-type CaCl₂", "structure": "octahedral (T)", "r²SCAN+rVV10": {"own_lattice_constant_A": 4.075, "strain_percent": -1.2, "size_of_its_own_step_V": 0.0}}], "symmetry": "The two hollow stackings aren't related by symmetry, so they can differ in energy, and their dipoles needn't be opposite.", "lattice_constant_A": {"r²SCAN+rVV10": 4.026, "rev-vdW-DF2": 4.048, "optB86b-vdW": 4.036, "LDA": 3.962}, "binding_energy_in_the_lower_hollow_meV_per_A2": {"r²SCAN+rVV10": 11.54, "LDA": 7.92}, "stackings": {"first hollow": {"sites": "AbbA BcA", "spacing_A": {"r²SCAN+rVV10": 3.105, "rev-vdW-DF2": 3.08, "optB86b-vdW": 3.071, "LDA": 2.937}, "potential's_step_mV": {"r²SCAN+rVV10": 111.9, "rev-vdW-DF2": 123.5, "optB86b-vdW": 125.3, "LDA": 142.8, "HSE06-D3(BJ)": 102.6}, "upward_force_left_on_the_upper_layer_eV_per_A_per_cell": {"HSE06-D3(BJ)": -0.059}, "electrons_moved_up_1e12_per_cm2": {"r²SCAN+rVV10": [-2.33]}, "shear_mode_of_rigid_layers_per_cm": {"r²SCAN+rVV10": 17.0, "rev-vdW-DF2": 16.3, "optB86b-vdW": 16.7, "LDA": 17.2}, "breathing_mode_of_rigid_layers_per_cm": {"r²SCAN+rVV10": 32.7, "rev-vdW-DF2": 31.9, "optB86b-vdW": 32.6, "LDA": 33.9}, "gap_eV": {"r²SCAN+rVV10": 1.966, "rev-vdW-DF2": 1.469, "rev-vdW-DF2 with spin–orbit coupling": 1.441, "optB86b-vdW": 1.545, "LDA": 1.663, "HSE06": 2.335}, "valence_and_conduction_edges_against_the_vacuum_above_eV": {"r²SCAN+rVV10": [-6.102, -4.136], "rev-vdW-DF2": [-6.015, -4.545], "rev-vdW-DF2 with spin–orbit coupling": [-5.979, -4.538], "optB86b-vdW": [-5.99, -4.445], "LDA": [-6.01, -4.347], "HSE06": [-6.346, -4.01]}, "their_places": {"r²SCAN+rVV10": ["0.22 of the way from Γ to K, with 98% and 2% on the layers from the bottom", "Γ, with 98% and 2% on the layers from the bottom"], "rev-vdW-DF2 with spin–orbit coupling": ["0.19 of the way from Γ to K, with 97% and 3% on the layers from the bottom", "Γ, with 97% and 3% on the layers from the bottom"], "HSE06": ["0.22 of the way from Γ to K, with 98% and 2% on the layers from the bottom", "Γ, with 98% and 2% on the layers from the bottom"]}}, "second hollow": {"sites": "AbbA CaB", "energy_over_the_first_hollow_meV_per_cell": {"r²SCAN+rVV10": -3.88, "optB86b-vdW": -6.0, "LDA": -7.59, "HSE06-D3(BJ)": -8.25}, "spacing_A": {"r²SCAN+rVV10": 3.056, "rev-vdW-DF2": 3.014, "optB86b-vdW": 3.009, "LDA": 2.843}, "potential's_step_mV": {"r²SCAN+rVV10": 40.5, "rev-vdW-DF2": 53.5, "optB86b-vdW": 56.4, "LDA": 64.4, "HSE06-D3(BJ)": 31.7}, "upward_force_left_on_the_upper_layer_eV_per_A_per_cell": {"HSE06-D3(BJ)": -0.062}, "electrons_moved_up_1e12_per_cm2": {"r²SCAN+rVV10": [-1.2]}, "shear_mode_of_rigid_layers_per_cm": {"r²SCAN+rVV10": 18.8, "rev-vdW-DF2": 18.7, "optB86b-vdW": 19.0, "LDA": 21.2}, "breathing_mode_of_rigid_layers_per_cm": {"r²SCAN+rVV10": 31.7, "rev-vdW-DF2": 31.0, "optB86b-vdW": 31.7, "LDA": 33.5}, "gap_eV": {"r²SCAN+rVV10": 1.959, "rev-vdW-DF2": 1.462, "rev-vdW-DF2 with spin–orbit coupling": 1.433, "optB86b-vdW": 1.537, "LDA": 1.654, "HSE06": 2.33}, "valence_and_conduction_edges_against_the_vacuum_above_eV": {"r²SCAN+rVV10": [-6.17, -4.211], "rev-vdW-DF2": [-6.08, -4.618], "rev-vdW-DF2 with spin–orbit coupling": [-6.043, -4.611], "optB86b-vdW": [-6.054, -4.517], "LDA": [-6.078, -4.423], "HSE06": [-6.413, -4.083]}, "their_places": {"r²SCAN+rVV10": ["0.22 of the way from Γ to K, with 97% and 3% on the layers from the bottom", "Γ, with 98% and 2% on the layers from the bottom"], "rev-vdW-DF2 with spin–orbit coupling": ["0.19 of the way from Γ to K, with 96% and 4% on the layers from the bottom", "Γ, with 97% and 3% on the layers from the bottom"], "HSE06": ["0.22 of the way from Γ to K, with 98% and 2% on the layers from the bottom", "Γ, with 98% and 2% on the layers from the bottom"]}}, "bridge": {"sites": "midway between the hollows", "energy_over_the_first_hollow_meV_per_cell": {"r²SCAN+rVV10": 14.48, "LDA": 12.98, "HSE06-D3(BJ)": 19.96}, "spacing_A": {"r²SCAN+rVV10": 3.231, "LDA": 3.058}, "potential's_step_mV": {"r²SCAN+rVV10": 73.7, "LDA": 103.0, "HSE06-D3(BJ)": 68.3}, "upward_force_left_on_the_upper_layer_eV_per_A_per_cell": {"HSE06-D3(BJ)": -0.062}}, "eclipsed": {"sites": "AbbA AbC", "energy_over_the_first_hollow_meV_per_cell": {"r²SCAN+rVV10": 67.35, "optB86b-vdW": 70.21, "LDA": 54.9, "HSE06-D3(BJ)": 99.82}, "spacing_A": {"r²SCAN+rVV10": 3.821, "rev-vdW-DF2": 3.773, "optB86b-vdW": 3.749, "LDA": 3.657}, "potential's_step_mV": {"r²SCAN+rVV10": 48.4, "rev-vdW-DF2": 71.3, "optB86b-vdW": 79.3, "LDA": 71.1, "HSE06-D3(BJ)": 53.1}, "upward_force_left_on_the_upper_layer_eV_per_A_per_cell": {"HSE06-D3(BJ)": -0.054}}}, "sliding_between_the_hollows": {"change_in_the_step_from_the_first_to_the_second_mV": {"r²SCAN+rVV10": -71.4, "rev-vdW-DF2": -70.0, "optB86b-vdW": -68.9, "LDA": -78.4, "HSE06-D3(BJ)": -70.8}, "half_the_change_in_polarisation_pC_per_m": {"r²SCAN+rVV10": 0.316, "rev-vdW-DF2": 0.31, "optB86b-vdW": 0.305, "LDA": 0.347, "HSE06-D3(BJ)": 0.314}, "methods_agree_on_that_change's_sign": "yes", "methods_agree_on_the_lower_hollow": "yes", "barrier_from_the_lower_hollow_meV_per_cell": {"r²SCAN+rVV10": 18.38, "LDA": 20.63}, "barrier_from_the_lower_hollow_meV_per_A2": {"r²SCAN+rVV10": 1.309, "LDA": 1.517}, "barrier_from_the_higher_hollow_meV_per_cell": {"r²SCAN+rVV10": 14.49, "LDA": 13.04}, "largest_shear_stress_out_of_the_lower_hollow_MPa": {"r²SCAN+rVV10": 285.0, "optB86b-vdW": 298.0, "LDA": 336.0}}, "r²SCAN+rVV10_along_the_long_diagonal": {"shift_from_the_eclipsed_stacking_A": [0.0, 1.162, 2.324, 2.905, 3.487, 4.068, 4.649, 5.811], "energy_meV_per_cell": [67.35, 44.21, 0.0, 8.59, 14.48, 6.66, -3.88, 44.1], "spacing_A": [3.821, 3.532, 3.105, 3.176, 3.231, 3.149, 3.056, 3.531], "potential's_step_mV": [48.4, 64.7, 111.9, 98.7, 73.7, 52.6, 40.5, 52.9]}, "r²SCAN+rVV10_structure_in_the_second_hollow": {"cell_A": [[3.4865, -2.0129, 0.0], [3.4865, 2.0129, 0.0], [0.0, 0.0, 26.0]], "fractional_positions": {"Se": "0.0000 0.0000 0.2843; 0.0000 0.0000 0.4890", "In": "0.3333 0.3333 0.3331; 0.3333 0.3333 0.4403", "Cl": "0.6667 0.6667 0.6065; 0.3333 0.3333 0.7168", "Ca": "0.0000 0.0000 0.6616"}}, "run_times": ["r²SCAN+rVV10 relaxation in VASP, 13 runs (3 to 7 atoms): 72 to 696 s each on 8 vCPUs (AMD EPYC, Intel Xeon).", "r²SCAN+rVV10 relaxation in VASP, 8 runs (4 to 7 atoms): 197 to 1,007 s each on 16 vCPUs (AMD EPYC, Intel Xeon).", "r²SCAN+rVV10 single point and bands in VASP, 2 runs (7 atoms): 258 to 341 s each on 16 vCPUs (AMD EPYC).", "r²SCAN+rVV10 single points in VASP, 2 runs (7 atoms): 820 to 1,014 s each on 8 vCPUs (AMD EPYC, Intel Xeon).", "rev-vdW-DF2 relaxation in VASP, 18 runs (3 to 7 atoms): 38 to 548 s each on 8 vCPUs (AMD EPYC, Intel Xeon).", "rev-vdW-DF2 single point and bands in VASP, 2 runs (7 atoms): 169 to 291 s each on 8 vCPUs (AMD EPYC, Intel Xeon).", "rev-vdW-DF2 single point and bands with spin–orbit coupling in VASP, 2 runs (7 atoms): 693 to 956 s each on 16 vCPUs (AMD EPYC, Intel Xeon).", "rev-vdW-DF2 single points in VASP, 2 runs (7 atoms): 390 to 403 s each on 8 vCPUs (AMD EPYC).", "optB86b-vdW relaxation in VASP, 18 runs (3 to 7 atoms): 36 to 479 s each on 8 vCPUs (AMD EPYC, Intel Xeon).", "optB86b-vdW single point and bands in VASP, 2 runs (7 atoms): 163 to 207 s each on 8 vCPUs (Intel Xeon).", "optB86b-vdW single points in VASP, 2 runs (7 atoms): 265 to 344 s each on 8 vCPUs (AMD EPYC, Intel Xeon).", "LDA relaxation in VASP, 18 runs (3 to 7 atoms): 17 to 545 s each on 8 vCPUs (AMD EPYC, Intel Xeon).", "LDA single point and bands in VASP, 2 runs (7 atoms): 135 s each on 8 vCPUs (AMD EPYC, Intel Xeon).", "LDA single points in VASP, 2 runs (7 atoms): 242 to 283 s each on 8 vCPUs (AMD EPYC).", "HSE06-D3(BJ) single point in VASP, 4 runs (7 atoms): 575 to 1,040 s each on 32 vCPUs (AMD EPYC, Intel Xeon).", "r²SCAN+rVV10 single points with spin in VASP, 2 runs (7 atoms): 571 to 853 s each on 8 vCPUs (AMD EPYC, Intel Xeon).", "r²SCAN+rVV10 single points of the layers, together and alone, in VASP, 2 runs (7 atoms): 305 to 450 s each on 8 vCPUs (AMD EPYC, Intel Xeon)."]}